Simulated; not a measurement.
{"formula": "TlMn2SbCl8", "space_group": "C2/m", "property": "Bader charges", "method": {"name": "r²SCAN+U+rVV10 (U = 1.7 eV on Mn), with Bader's analysis of the density", "program": "our DFT code", "known_error": "In our tests on over 100 crystals, our DFT code's and VASP's mean charges of an element differed by 0.01 e in the median, and by about 0.3 e at most, in perchlorates, where our DFT code's match a calculation with all the electrons."}, "notes": ["Sites are numbered by element in the order of the structure's list, and are given only where an element's atoms differ by 0.05 e or more.", "A Bader charge is not an oxidation state: in a salt it's usually smaller, and in an alloy it also counts how the atoms share the space.", "Our own script averages the atoms' charges, and gives any maximum of the density on a bond between two like atoms of a non-metal or metalloid to those atoms.", "The values leave out spin–orbit coupling.", "The remaining notes are on the crystal's structure and ground state.", "In our tests on five chlorides and bromides, the gap in r²SCAN with a U was up to 1.5 eV too narrow.", "With spin–orbit coupling a gap in r²SCAN+U+rVV10 is usually too narrow, so it needn't be nearer the real one than the gap without.", "r²SCAN+U+rVV10 can choose the wrong magnetic order, or give one to a crystal that really has none."], "caution": "The crystal's structure or ground state is in some doubt; see the notes after the results.", "values": {"mean_charges_e": {"Tl": 0.78, "Mn": 1.42, "Sb": 1.72, "Cl": -0.67}, "charges_of_unlike_sites_e": {"Cl1": -0.72, "Cl2": -0.65, "Cl3": -0.65}, "mean_basin_volumes_Å3": {"Tl": 30.5, "Mn": 14.2, "Sb": 19.4, "Cl": 31.9}}, "structure": {"cell": {"a": 13.771, "b": 7.022, "c": 7.235, "beta": 106}, "sites": [["Tl", "2a", 0, 0, 0], ["Mn", "4i", 0.2148, 0, 0.6527], ["Sb", "2d", 0, 0.5, 0.5], ["Cl", "4i", 0.188, 0, 0.3269], ["Cl", "4i", 0.3961, 0, 0.7691], ["Cl", "8j", 0.1121, 0.246, 0.7441]], "relaxed_in": "r²SCAN+U+rVV10 (U = 1.7 eV on Mn)", "starting_structure": "a calculated one from the Alexandria database"}, "ground_state": {"method": "r²SCAN+U+rVV10", "program": "our DFT code", "energy_above_hull_meV_per_atom": 136, "magnetic_order": "antiferromagnetic"}, "notes_on_the_results": {"notes": ["The remaining notes are on the crystal's structure and ground state.", "The crystal's relaxation moved far from the starting structure."]}, "run_times": {"this_property": ["Our DFT code, r²SCAN+U+rVV10 single point with Bader charges (24 atoms, 72 k-points, spin-polarised): 74 s on 16 vCPUs (Intel Xeon)."]}}